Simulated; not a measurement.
{"formula": "Hf3Zr3FeAl2", "space_group": "P-62m", "property": "electric field gradients and quadrupole couplings", "method": {"name": "r²SCAN", "program": "dft", "known_error": "In our tests on 74 crystals, none a known magnet or with a U, 83 quadrupole couplings lay typically 10% from the measured ones, but small ones can be far off, and in four salts with nearly degenerate d orbitals Fe's Mössbauer splittings were mostly 1.6 to 3 times too large."}, "notes": ["The gradients are for atoms at rest. Vzz is the tensor's principal value of largest size. A coupling is the size of eQVzz/h, for the isotope's tabulated quadrupole moment Q (Stone, IAEA, INDC(NDS)-0833, 2021).", "Spin–orbit coupling is left out, which can move the gradients at and beside Hf. In our tests it moved some heavy elements' by next to nothing, and Bi's in Bi₂Se₃ by over half.", "The remaining notes are on the crystal's structure and ground state.", "r²SCAN puts the magnetic metals Cr, Fe and Co too low in energy beside many of their compounds, so one that has been made can seem unstable, most of all where that element is among its competing phases.", "r²SCAN can give a metal moments that are too large, or that the real one lacks, and can choose the wrong order."], "caution": "Some of these results are doubtful; see the notes after them.", "structure": {"cell": {"a": 7.874, "c": 3.342}, "sites": [["Hf", "3f", 0.2492, 0, 0], ["Zr", "3g", 0.6037, 0, 0.5], ["Fe", "1b", 0, 0, 0.5], ["Al", "2c", "1/3", "2/3", 0]], "relaxed_in": "r²SCAN", "starting_structure": "a calculated one from the Open Quantum Materials Database"}, "values": {"sites": {"Hf": {"Vzz_1e21_V_per_m2": 3.55, "asymmetry": 0.91, "isotope": "177Hf", "quadrupole_coupling_size_MHz": 289, "highest_NQR_line_MHz": 56.5}, "Zr": {"Vzz_1e21_V_per_m2": -8.78, "asymmetry": 0.36, "isotope": "91Zr", "quadrupole_coupling_size_MHz": 37.4, "highest_NQR_line_MHz": 10.9}, "Fe": {"Vzz_1e21_V_per_m2": 7.8, "asymmetry": 0.0}, "Al": {"Vzz_1e21_V_per_m2": 3.03, "asymmetry": 0.01, "Vzz_axis": "along c", "isotope": "27Al", "quadrupole_coupling_size_MHz": 10.8, "highest_NQR_line_MHz": 3.23}}}, "ground_state": {"method": "r²SCAN", "program": "dft", "energy_above_hull_meV_per_atom": 36, "magnetic_order": "antiferromagnetic"}, "notes_on_the_results": {"notes": ["By Löwdin's projections, Al's p orbital along the axis of Vzz holds 0.72 electrons, and the two across it 0.93 each on average. These counts move charge from anions to cations, so they compare only between sites with like neighbours, and to about 0.03 electron. In our tests such counts followed large changes of a gradient, but not always those of about 10%.", "At Hf, Zr and Fe, a coarser mesh of k-points may change the gradient by up to a quarter, or by 0.04 × 10²¹ V/m² where it is small.", "The gradients are those of the magnetic state, whose order, uneven filling of the orbitals or slight distortion can give a site a gradient or an asymmetry that the structure's symmetry forbids. Where it makes a site's atoms differ, the largest is given. Vzz runs from −3.45 to +3.55 at Hf. An NQR line leaves out the hyperfine field of that order, which would split it.", "Where the asymmetry is near 1, Vzz's sign and axis say little."]}, "run_times": {"this_property": ["r²SCAN single point with electric field gradients, 2 runs (18 atoms, spin-polarised): 99 s (264 k-points) and 3.0 min (504 k-points) on 16 vCPUs (AMD EPYC).", "r²SCAN single point (18 atoms, 360 k-points, spin-polarised): 3.2 min on 16 vCPUs (AMD EPYC).", "Together these used 2.1 vCPU-hours."]}}